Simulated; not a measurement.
{"formula": "ScSe3", "space_group": "Cmcm", "property": "phonon-limited electrical resistivity", "method": {"name": "An attempt at harmonic phonons and their coupling to the electrons by linear response in r²SCAN, without spin–orbit coupling", "program": "dft", "known_error": "In our tests, several metals that have been made had an imaginary phonon in PBEsol, and of the 48 that didn't, three had one in r²SCAN."}, "notes": ["The second relaxation and the linear response have no dispersion forces."], "values": {"resistivity_300K_microohm_cm": null}, "structure": {"cell": {"a": 3.785, "b": 23.4, "c": 3.805}, "sites": [["Sc", "4c", 0, 0.1722, 0.25], ["Se", "4c", 0, 0.2931, 0.25], ["Se", "4c", 0, 0.5753, 0.25], ["Se", "4c", 0, 0.9247, 0.25]], "relaxed_in": "r²SCAN+rVV10", "starting_structure": "a calculated one from the Alexandria database"}, "ground_state": {"method": "r²SCAN+rVV10", "program": "dft", "energy_above_hull_meV_per_atom": 84, "magnetic_order": "none"}, "notes_on_the_results": {"notes": ["No value is given. In r²SCAN it has an imaginary harmonic phonon, of 8.9i meV at q = (0.33, 1, 0) in the reciprocal axes of the cell that is given. The crystal may distort, or be held by its atoms' own motion, or the functional may be wrong. In that phonon, Se has 99% of the atoms' mean square displacement. That displacement is 100% along c. Of the mean square motion between Se and its nearest neighbours (Sc and Se), 50% is along the bonds and the rest across them. For the linear response, the crystal was first relaxed again in r²SCAN, where its volume is 3.0% larger."]}, "run_times": {"this_property": ["r²SCAN single point (8 atoms, 60 k-points): 4 s on 4 vCPUs (AMD EPYC).", "r²SCAN relaxation, 2 runs (8 atoms): 7 s (240 k-points, 6 steps) and 9 s (640 k-points, 3 steps) on 16 vCPUs (AMD EPYC).", "r²SCAN DFPT electron–phonon coupling with its ground state, Boltzmann resistivity and Eliashberg equations, stopped early after an imaginary phonon (8 atoms, 243 k-points, 9-point q-mesh): 3.3 min on 60 vCPUs (Intel Xeon).", "Together these used 3.4 vCPU-hours."]}}